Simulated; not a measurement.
{"formula": "Cs3MnH5", "space_group": "I4/mcm", "property": "Bader charges", "method": {"name": "r²SCAN, with Bader's analysis of the density", "program": "our DFT code", "known_error": "In our tests on over 100 crystals, our DFT code's and VASP's mean charges of an element differed by 0.01 e in the median, and by about 0.3 e at most, in perchlorates, where our DFT code's match a calculation with all the electrons."}, "notes": ["Sites are numbered by element in the order of the structure's list, and are given only where an element's atoms differ by 0.05 e or more.", "A Bader charge is not an oxidation state: in a salt it's usually smaller, and in an alloy it also counts how the atoms share the space.", "Our own script averages the atoms' charges, and gives any maximum of the density on a bond between two like atoms of a non-metal or metalloid to those atoms.", "The remaining notes are on the crystal's structure and ground state.", "r²SCAN can choose the wrong magnetic order, or give one to a crystal that really has none."], "caution": "The crystal's structure or ground state is in some doubt; see the notes after the results.", "values": {"mean_charges_e": {"Cs": 0.78, "Mn": 0.99, "H": -0.67}, "charges_of_unlike_sites_e": {"H1": -0.75, "H2": -0.64}, "mean_basin_volumes_Å3": {"Cs": 39.8, "Mn": 18.2, "H": 16.1}}, "structure": {"cell": {"a": 8.33, "c": 12.57}, "sites": [["Cs", "4a", 0, 0, 0.25], ["Cs", "8h", 0.1806, 0.6806, 0], ["Mn", "4b", 0, 0.5, 0.25], ["H", "4c", 0, 0, 0], ["H", "16l", 0.1202, 0.6202, 0.3346]], "relaxed_in": "r²SCAN", "starting_structure": "a calculated one from the Materials Project"}, "ground_state": {"method": "r²SCAN", "program": "our DFT code", "energy_above_hull_meV_per_atom": 0, "magnetic_order": "antiferromagnetic"}, "notes_on_the_results": {"notes": ["The remaining notes are on the crystal's structure and ground state.", "Without a U, the gap in r²SCAN of a compound with moments on an open d shell can be several times too narrow."]}, "run_times": {"this_property": ["Our DFT code, r²SCAN single point with Bader charges (36 atoms, 64 k-points, spin-polarised): 26 s on 16 vCPUs (AMD EPYC)."]}}